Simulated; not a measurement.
{"formula": "KCoMnS3", "space_group": "P2_1/m", "property": "effective masses", "method": {"name": "r²SCAN without spin–orbit coupling or phonons, as the bare bands' conductivity masses, averaged over each edge's carriers at 300 K", "program": "The DFT code and BoltzTraP2 26.3.1", "known_error": "Our tests don't cover masses that fail their checks, or that are from a gap under 0.1 eV."}, "notes": ["Carrier masses, by BoltzTraP2 on the DFT code's bands in r²SCAN without spin–orbit coupling, whose gap is 0.10 eV. They are averaged over the carriers in all of a band edge's valleys at 300 K, with one relaxation time. The figures in these notes are only a guide, and aren't given as values.", "Values are capped at 50 mₑ. A heavier mass is only rough, and the interpolation's noise can make it far too light.", "The remaining notes are on the crystal's structure and ground state.", "r²SCAN's large moments can open a gap in a chalcogenide or pnictide of Fe, Co or Ni that is really a metal, as FeSe is, though a real gap may also be over twice as wide.", "r²SCAN can choose the wrong magnetic order, or give one to a crystal that really has none."], "caution": "Some of these results are doubtful; see the notes after them.", "values": {"electron_mass_mₑ": null, "hole_mass_mₑ": null}, "structure": {"cell": {"a": 8.407, "b": 3.556, "c": 9.391, "beta": 106.64}, "sites": [["K", "2e", 0.1931, 0.25, 0.221], ["Co", "2e", 0.0887, 0.25, 0.6037], ["Mn", "2e", 0.6435, 0.25, 0.1193], ["S", "2e", 0.1575, 0.25, 0.8548], ["S", "2e", 0.5288, 0.25, 0.8436], ["S", "2e", 0.8142, 0.25, 0.4943]], "relaxed_in": "r²SCAN", "starting_structure": "a calculated one from the Alexandria database"}, "ground_state": {"method": "r²SCAN", "program": "dft", "energy_above_hull_meV_per_atom": 48, "magnetic_order": "antiferromagnetic"}, "notes_on_the_results": {"notes": ["Electrons: 0.76 mₑ along b, 3.43 along [101] and 260 at 6° from [10−1], with a harmonic mean of 1.87. Their density-of-states mass, with all bands and valleys, is 4.45 mₑ. At the edge's own wavevector, the next band of its spin lies 0.05 eV higher. Among the states within 0.1 eV of the edge, that vertical distance falls to about 0.02 eV.", "Holes: 0.41 mₑ along b, 3.26 along [101] and 1000 at 6° from [10−1], with a harmonic mean of 1.09. Their density-of-states mass, with all bands and valleys, is 3.04 mₑ. At the edge's own wavevector, the next band of its spin lies 0.01 eV lower. Among the states within 0.1 eV of the edge, that vertical distance falls to zero.", "The magnetic cell is twice as large as the crystal's primitive cell. That folds the bands, so the next band can be the same one, brought from another wavevector.", "With a gap under 0.1 eV the masses are unsure, since a slight error in the levels could close it, or change a light mass greatly.", "The remaining notes are on the crystal's structure and ground state.", "The crystal's relaxation moved far from the starting structure."]}, "run_times": {"this_property": ["r²SCAN single point with band energies, 7 runs (24 atoms, 84 k-points, spin-polarised): from 31 s (bands at 1 k-point) to 2.6 min (bands at 254 k-points) on 16 vCPUs, summing to 9.7 min.", "BoltzTraP2, band interpolation and Boltzmann transport (24 atoms, 10 bands, 719 irreducible k-points): 17 s on 4 vCPUs (Intel Xeon).", "Together these used 2.6 vCPU-hours."]}}